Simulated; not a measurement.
{"formula": "CuAt", "space_group": "I4/m", "property": "refractive index and optical absorption", "method": {"name": "r²SCAN+rVV10 by independent particles, moved to HSE06's gap, without excitons, local fields, phonons or spin–orbit coupling", "program": "dft", "known_error": "In our tests on 54 crystals with direct gaps over 1.2 eV, it missed the refractive index measured below the gap by 3% on average, while Abbe numbers were about a quarter too high, and absorption near the edge was often only half the measured."}, "notes": ["The onsets share the error of HSE06's gap. We have no test against measurement on compounds of Po or At, and in our tests on 56 of Tl, Pb or Bi, HSE06 without spin–orbit coupling missed the measured gap by 0.5 eV on average, and was usually too wide.", "Coordinates of k are in the reciprocal axes of the conventional cell.", "The remaining notes are on the crystal's structure and ground state.", "Nearly all the compounds of At from which the hull is built are copies of like elements' compounds, so a missing competing phase is likelier than usual.", "Spin–orbit coupling, left out unless a result names it, is strong in At. In our r²SCAN tests it raised four astatides' formation energies by 0.2 eV per At atom, lowered KAtF₄'s by as much, and narrowed the astatides' gaps by up to 0.9 eV.", "The ground state's two gaps alone don't show whether spin–orbit coupling has inverted the bands.", "With spin–orbit coupling a gap in r²SCAN+rVV10 is usually too narrow, unless the bands are inverted, so it needn't be nearer the real one than the gap without."], "caution": "Some of these results are doubtful; see the notes after them.", "structure": {"cell": {"a": 10.978, "c": 4.129}, "sites": [["Cu", "8h", 0.0651, 0.4096, 0], ["At", "8h", 0.249, 0.5736, 0]], "relaxed_in": "r²SCAN+rVV10", "starting_structure": "a guess, made by putting other elements into another crystal's structure, with its cell estimated from like compounds, by learned potentials and a fit to DFT's volumes"}, "values": {"refractive_index_at_long_wavelengths": 2.67, "electronic_permittivity": 7.13, "refractive_index_at_589_nm": 2.75, "refractive_index_at_589_nm_by_polarisation": {"across c": 2.83, "along c": 2.65}, "birefringence_at_long_wavelengths": 0.045, "birefringence_at_589_nm": 0.181, "abbe_number": null, "onset_of_direct_absorption_at_1_per_μm_eV": 1.21, "onset_above_band_gap_eV": 0.1, "onset_of_direct_absorption_at_10_per_μm_eV": 1.92, "direct_absorption_at_589_nm_per_μm": 13, "efficiency_of_an_ideal_solar_cell_0.5_μm_thick_by_direct_absorption_percent": 29.2}, "ground_state": {"method": "r²SCAN+rVV10", "program": "dft", "energy_above_hull_meV_per_atom": 4, "magnetic_order": "none"}, "notes_on_the_results": {"notes": ["Every transition is moved up by 0.62 eV, which makes the least direct gap 1.21 eV, as in HSE06. The band gap in HSE06 is 1.12 eV, and without phonons nothing is absorbed between the two.", "The transition across r²SCAN+rVV10's least direct gap, at the zone-boundary point k = (1, 0, 0), is weak: its Kane energy 2|p|²/m is 0.31 eV, as a mean over polarisations (0.00 across c and 0.93 along c). The first transition at that point whose mean Kane energy is 1 eV or more lies 3.04 eV higher.", "Some polarisation reaches 1 per μm at 1.21 eV, and at 1.50 eV all of them do, a spread of 0.28 eV. By axis, it is first reached at 1.50 eV across c and 1.21 eV along c.", "Up to 8 eV, the mean ε₂, smoothed by 0.1 eV, has peaks of 4.9 at 3.3 eV, 5.1 at 4.4 eV and 7.9 at 6.2 eV.", "Light of 589 nm lies above the direct gap, so the index there is the real part of a complex one, which we haven't tested and which can change fast with the wavelength. The mean index doesn't rise from 656 nm to 486, where it is 2.93 and 2.68, so it has no Abbe number.", "Sunlight (AM1.5G) offers 43.9 mA/cm² above the band gap of 1.12 eV, of which a film 500 nm thick on a mirror, with no reflection at its front, absorbs 38.6 by direct transitions. With only the radiative loss of a perfect absorber with that gap, a film's efficiency would be 29.2%. That is as uncertain as the absorption near the edge.", "The shift exceeds the gap that it corrects, so the strength of the absorption near the edge is uncertain. Local fields would lower the index and the absorption most for light polarised perpendicular to its chains. If p, d or f levels of At form a band edge, spin–orbit coupling mixes them, which can brighten a weak or forbidden transition, though not one that parity forbids, and can shrink the spread between polarisations.", "Spin–orbit coupling, which is left out, narrows the least direct gap by 0.48 eV, and may move the onsets by as much. A solar cell's efficiency could be far from this one.", "Spin–orbit coupling may invert these bands, which would make this spectrum's edge false.", "The remaining notes are on the crystal's structure and ground state.", "At its size, the gap in r²SCAN+rVV10 is typically 20 to 40% too narrow, by our tests, and can be under half the real one."]}, "run_times": {"this_property": ["HSE06 single point with band energies (8 atoms, 81 k-points, bands at 2 k-points): 84 s on 16 vCPUs (Intel Xeon).", "r²SCAN+rVV10 single point with independent-particle optics, 2 runs (8 atoms, 160 k-points): 70 s (1 k-point for the optics, 14 empty bands) and 21 min (44 empty bands, k·p interpolation between the k-points) on 4 vCPUs (Intel Xeon).", "Together these used 1.8 vCPU-hours."]}}